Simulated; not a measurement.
{"property": "core-level binding energies and their shifts (XPS)", "surface": "bare GaN(10-10)", "species": "O2 (oxygen), adsorbed whole. 1 of its O is bonded to 1 Ga of the surface; 1 of its O is bonded to 1 N of the surface.", "structure_from": "r²SCAN+rVV10 in our DFT code relaxed it, after a search with a learned potential. It's the lowest structure found in which the adsorbate stays whole, and its reactions, which may lead lower, weren't searched for. In that functional it lies at -0.68 eV from the clean slab and the free adsorbate.", "series": ["Core levels after adsorption of light diatomic gases on bare GaN(10-10), changing the molecule", "Core levels after adsorption of oxidants on bare GaN(10-10), changing the oxidant", "Core levels after adsorption of O2 on the bare nonpolar faces of hexagonal semiconductors, changing the compound", "Core levels after adsorption of O2 on GaN(10-10), changing how the surface is ended"], "slab": "The slab was cut from the bulk crystal, with 4 bilayers and a bare, relaxed back. The lowest 2 are held. Here its cell has 48 Ga, 48 N and 2 O in all, on 0.99 nm², which makes 1.01 of the added species per nm².", "definition": "A binding energy is the energy that takes one electron out of that atom's core shell, with the other electrons relaxed and the nuclei held, as in the main line of an X-ray photoelectron spectrum (XPS). It counts from the clean face's vacuum level, with the substrate's own lines held where they are on the clean face, as spectra are aligned in practice. A measured spectrum counts from the sample's Fermi level, and so lies several eV lower, so it's the distances between the lines here, the substrate's included, that compare with one. A shift is this line less the other, so that a positive one is a higher binding energy. Its initial-state part is the change in the depth of the shell's Kohn–Sham level without a hole, and its final-state part is the rest, which is negative where the hole is better screened. Satellites, multiplets and vibrations are left out.", "method": "Plane-wave PAW DFT in VASP 6.6.1, in r²SCAN, HSE06 and PBEsol, all on that one structure, with a cutoff of 450 eV, real-space projectors, Gaussian smearing of 0.05 eV, the Γ point, and the Coulomb kernel cut off across the vacuum. The PAW files are Ga_d, N_GW and O. Each energy is the difference of two self-consistent total energies, with and without the hole (ΔSCF). The hole is spherical and has no spin, and the rest of the core is frozen. The runs have no spin. The electron leaves the slab. Our own classical correction turns the thin slab, with a hole in every cell, into a thick solid with one hole. It treats the hole as a charge in a layered dielectric (after Komsa and Pasquarello, Phys. Rev. Lett. 110, 095505, 2013), whose permittivity is the slab's own answer to a field in r²SCAN. With a hole the bands' fillings are held, with few or no empty bands, so VASP's warnings of too few bands and of their order are expected. The energy is minimised until a step gains under 3 meV, or for at most 16 steps (twice, if those still gain over 30), in PBEsol from the ground state's orbitals, and then in each other functional from the last one's. That aims at the state which grows out of the ground state, though where the hole pulls an empty level down, electrons can drift into it. Charges are Bader's, from critic2, and count the hole's own. They're only a rough guide to a shift, since a hole makes its atom's basin swell, and the border between two atoms of one element moves easily. So a species' gain of Bader electrons overstates what the hole draws from the slab, most of all where its atom is bonded to the surface. A bond here is a distance within about 0.4 Å of the sum of two covalent radii.", "scale": "The calculation gives only differences, so each functional is made to match one measured line of each element, which no shift depends on: O 1s at 539.9 eV in H2O gas (as given by Ozaki et al., 2016); Ga 2p3/2 at 1116.4 eV from the Fermi level in gallium (as given by the X-Ray Data Booklet), with HSE06 made to match r²SCAN on GaMe3 gas instead; N 1s at 405.52 eV in NH3 gas (as given by Jana and Herbert, 2023). ", "known_errors": "Our lab check was on OH, water and small molecules on oxides, half of them on TiO₂. r²SCAN missed 14 measured shifts between two lines of one element in one sample by 0.30 eV on average, or 11% of their mean size (HSE06 by 0.31 eV and PBEsol by 0.29 eV), and by 1.1 at most, and had the right sign in 14 of the 14 of 0.2 eV or more. It missed 4 distances between lines of unlike elements by 0.34 eV on average, or 0.16% (HSE06 by 0.26 eV and PBEsol by 0.53 eV), and by 0.5 at most. That met our own marks. It had no case like this one, with such a species on this sort of substrate, so these values' errors may be larger. The scale of Ga is set in a metallic crystal, and carries over to other materials less well. On such scales r²SCAN's binding energies of gases were off from measurements by -0.1 to +0.1 eV for Sn, -1.2 to -0.3 eV for Ti, -1.1 to -0.3 eV for Cr, +0.3 to +0.4 eV for Fe and +0.2 to +0.9 eV for Co (at most 0.3%), and no other element was tested. A distance between such a line and another element's has that error too, and shifts between like compounds should be surer. On the molecules by which we chose the PAW files, r²SCAN's shifts differed on average from those of all-electron PySCF, whose whole core relaxes, by 0.03 eV for O (2%; 8 molecules; 0.05 eV in the final-state part alone), 0.04 eV for Ga (2%; 4 molecules; 0.29 eV in the final-state part alone) and 0.04 eV for N (1%; 8 molecules; 0.02 eV in the final-state part alone). In tests on a few insulators and semiconductors, a line moved by 0.03 eV on average and 0.16 at most with the holes twice as far apart, at the same coverage (21 holes, in PBEsol); by 0.03 eV on average and 0.10 at most with a thicker slab (9 holes, in PBEsol); by 0.01 eV on average and 0.08 at most with a finer k-mesh (15 holes, in PBEsol); by 0.03 eV on average and 0.13 at most with a cutoff of 600 eV and exact projectors (9 holes, in r²SCAN). Between our thin slabs of one compound, the distance of the substrate's own lines from each other varies by up to about 0.4 eV (0.7 in SrTiO₃). No shift of a surface species from a free molecule was checked against measurements, and such a one also has the error of the face's vacuum level. The lines are for this coverage, and include the field of the species in the other cells. In three PBEsol tests outside metals, a quarter of the coverage moved a line by 0.14 to 0.37 eV, or 14 to 27% of the species' change to the vacuum level. A line also depends on its structure: bonds 0.02 Å shorter moved one molecule's Hf 4f by 0.22 eV.", "substrate": {"about": "Its own lines are of a hole on one atom near the clean slab's middle, which is only 5 Å under its outermost atoms, moved by their initial-state shifts to the mean of that element's atoms there.", "binding_energy_eV": {"Ga 2p3/2": {"r²SCAN": 1121.56, "HSE06": 1121.52, "PBEsol": 1121.49}, "N 1s": {"r²SCAN": 401.79, "HSE06": 401.79, "PBEsol": 402.08}}, "electronic_permittivity_in_the_slab's_middle_in_r²SCAN": 5.9, "change_of_the_vacuum_level_from_the_clean_face's_in_r²SCAN_eV": 0.73}, "lines": [{"line": "O 1s", "atom": "O1", "which_is": "O in O2, bonded to O, and to N of the surface", "atoms_like_it_with_itself": 1, "bond_lengths_ang": {"O": [1.48], "surface N": [1.45]}, "height_over_the_clean_face's_outermost_heavy_atom_ang": 1.3, "doubt": "Its energy was slow to settle, probably as electrons drifted into a level that the hole pulls down. So every functional's value may include some or all of that transfer, and a measured line may be split, or lie higher. ", "binding_energy_eV": {"r²SCAN": 537.97, "HSE06": 537.94, "PBEsol": 538.17}, "shifts": [{"from": "free H2O's O bonded to 2 H", "eV": {"r²SCAN": -1.93, "HSE06": -1.96, "PBEsol": -1.73}, "initial-state_part_in_r²SCAN_eV": 1.95, "final-state_part_in_r²SCAN_eV": -3.88}], "in_r²SCAN": {"bader_charge_without_and_with_the_hole_e": [-0.26, -0.13], "species'_gain_of_bader_electrons_with_the_hole": 0.57, "correction_for_the_hole's_images_already_included_eV": 3.19}}, {"line": "O 1s", "atom": "O2", "which_is": "O in O2, bonded to O, and to Ga of the surface", "atoms_like_it_with_itself": 1, "bond_lengths_ang": {"O": [1.48], "surface Ga": [1.86]}, "height_over_the_clean_face's_outermost_heavy_atom_ang": 1.7, "doubt": "Its energy was slow to settle, probably as electrons drifted into a level that the hole pulls down. So every functional's value may include some or all of that transfer, and a measured line may be split, or lie higher. ", "binding_energy_eV": {"r²SCAN": 535.91, "HSE06": 535.96, "PBEsol": 536.06}, "shifts": [{"from": "free H2O's O bonded to 2 H", "eV": {"r²SCAN": -3.99, "HSE06": -3.94, "PBEsol": -3.84}, "initial-state_part_in_r²SCAN_eV": 0.24, "final-state_part_in_r²SCAN_eV": -4.23}], "in_r²SCAN": {"bader_charge_without_and_with_the_hole_e": [-0.61, -0.34], "species'_gain_of_bader_electrons_with_the_hole": 0.52, "correction_for_the_hole's_images_already_included_eV": 3.21}}, {"line": "Ga 2p3/2", "atom": "Ga3", "which_is": "surface Ga bonded to 3 N, and to O of the species", "atoms_like_it_with_itself": 1, "bond_lengths_ang": {"N": [1.91, 1.91, 1.97], "species O": [1.86]}, "height_over_the_clean_face's_outermost_heavy_atom_ang": 0.0, "binding_energy_eV": {"r²SCAN": 1122.04, "HSE06": 1122.05, "PBEsol": 1121.94}, "shifts": [{"from": "the substrate's own line", "eV": {"r²SCAN": 0.48, "HSE06": 0.54, "PBEsol": 0.45}, "initial-state_part_in_r²SCAN_eV": 0.11, "final-state_part_in_r²SCAN_eV": 0.37}], "in_r²SCAN": {"bader_charge_without_and_with_the_hole_e": [1.68, 2.0], "correction_for_the_hole's_images_already_included_eV": 3.04}}, {"line": "N 1s", "atom": "N4", "which_is": "surface N bonded to 3 Ga, and to O of the species", "atoms_like_it_with_itself": 1, "bond_lengths_ang": {"Ga": [1.92, 1.92, 1.97], "species O": [1.45]}, "height_over_the_clean_face's_outermost_heavy_atom_ang": -0.1, "binding_energy_eV": {"r²SCAN": 403.2, "HSE06": 403.24, "PBEsol": 403.48}, "shifts": [{"from": "the substrate's own line", "eV": {"r²SCAN": 1.41, "HSE06": 1.45, "PBEsol": 1.4}, "initial-state_part_in_r²SCAN_eV": 0.87, "final-state_part_in_r²SCAN_eV": 0.54}], "in_r²SCAN": {"bader_charge_without_and_with_the_hole_e": [-0.94, -0.83], "correction_for_the_hole's_images_already_included_eV": 3.07}}], "agreement_of_the_functionals": {"shifts_whose_sign_they_agree_on": 4, "shifts_whose_sign_they_disagree_on": 0, "their_mean_span": "0.13 eV, or 7% of the shifts' mean size"}, "clean_face's_top_atoms'_binding_energies_in_r²SCAN_eV": ["N bonded to 3 Ga, 0.0 Å deep: 400.98", "Ga bonded to 3 N, 0.3 Å deep: 1122.21", "Ga bonded to 4 N, 0.8 Å deep: 1121.22", "N bonded to 4 Ga, 0.9 Å deep: 402.21"], "structure": {"about": "In Å, with z along the outward normal. The atoms with lines are numbered, and the rest of the species and the slab's nearest atoms follow.", "cell_ang": [[10.845, 0.0, 0.0], [-4.937, 9.095, 0.0], [0.0, 0.0, 21.0]], "atoms": ["O1 0.00 0.00 0.00", "O2 0.68 -1.25 0.38", "Ga3 0.96 -1.76 -1.38", "N4 0.01 -0.03 -1.45", "N -0.14 -3.08 -2.24", "N 2.66 -1.56 -2.24", "Ga -1.75 -0.25 -2.19", "Ga 1.16 1.33 -2.19", "N -1.38 -0.77 -4.07", "N 1.40 0.73 -4.07", "Ga -4.16 4.31 -2.15", "Ga -1.35 5.83 -2.15", "N -2.62 1.48 -2.23", "N 0.18 3.00 -2.23", "Ga -0.45 -2.48 -4.10", "Ga 2.33 -0.98 -4.10", "Ga -1.91 -3.11 -1.57", "Ga 3.65 -0.10 -1.57", "N -2.78 -1.54 -1.34", "N -2.46 4.54 -1.36", "N 2.81 1.49 -1.34", "Ga -1.61 2.96 -1.60", "Ga -0.29 0.54 -4.97"]}, "run_times": ["the ground state of a slab in VASP, in PBEsol and then r²SCAN and then HSE06, with its answer to a field (98 atoms): 1,358 s on 16 vCPUs (Intel Xeon).", "a core hole of a slab in VASP, in PBEsol and then r²SCAN and then HSE06, 4 runs (98 atoms): 862 to 1,487 s each on 16 vCPUs (AMD EPYC, Intel Xeon)."]}